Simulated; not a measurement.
{"formula": "Sc4WRu5", "space_group": "P4/mmm", "property": "relaxed structure and formation energy", "method": {"name": "r²SCAN", "program": "dft", "known_error": "On alloys and other crystals with few anions or none in our tests, it missed measured formation enthalpies by 0.05 eV per atom and volumes by 1.5% on average. Its competing phases and elements may have used any of our builds. Put on one zero, their energies agreed within 0.13 meV per atom in nine of ten, but about one magnetic run in fifty ended in another state."}, "notes": ["A learned potential took the relaxation's first steps, and DFT finished it. No distortion of lower symmetry was looked for, except any that an order of spins or orbitals brings, so the crystal may be unstable against one.", "The values with spin–orbit coupling rest on a further run, with no atom moved. All the others leave it out.", "The hull is built from a list of measured and predicted phases of these elements, in the same method. Most of those were relaxed by a learned potential and then loosely by DFT, which in a few left the potential's cell as it was.", "In our tests the cohesive energies of 22 transition metals missed by 0.4 eV per atom on average, and a compound carries its elements' errors in proportion.", "The states at the Fermi level are averaged over about 0.1 eV.", "A label such as Sc1 counts that element's sites, in the structure's order.", "The formation energy is relative to hcp Sc (ferromagnetic in r²SCAN, unlike the real metal; the moments lower that metal by about 40 meV per Sc atom), bcc W and hcp Ru.", "Our list of phases has no other structure of this formula, so none was compared."], "structure": {"cell": {"a": 3.155, "c": 16.071}, "sites": [["Sc", "2g", 0, 0, 0.2033], ["Sc", "2g", 0, 0, 0.4005], ["W", "1a", 0, 0, 0], ["Ru", "1d", 0.5, 0.5, 0.5], ["Ru", "2h", 0.5, 0.5, 0.0912], ["Ru", "2h", 0.5, 0.5, 0.297]], "relaxed_in": "r²SCAN", "before_relaxation": {"source": "a calculated one from the Alexandria database", "space_group": "P4/mmm", "cell": {"a": 3.172, "c": 16.144}, "sites": [["Sc", "2g", 0, 0, 0.2037], ["Sc", "2g", 0, 0, 0.4003], ["W", "1a", 0, 0, 0], ["Ru", "1d", 0.5, 0.5, 0.5], ["Ru", "2h", 0.5, 0.5, 0.0918], ["Ru", "2h", 0.5, 0.5, 0.2971]]}}, "values": {"formation_energy_eV_per_atom": -0.485, "energy_above_hull_meV_per_atom": 70, "cohesive_energy_eV_per_atom": 6.04, "band_gap_eV": 0.0, "states_at_fermi_level_per_eV_per_atom": 0.49, "unenhanced_sommerfeld_coefficient_mJ_per_K2_per_mol_of_atoms": 1.16, "density_g_per_cm3": 9.02, "volume_Å3_per_atom": 15.99, "magnetic_order": "none", "formation_energy_with_spin_orbit_eV_per_atom": -0.482, "band_gap_with_spin_orbit_eV": 0.0, "states_at_fermi_level_with_spin_orbit_per_eV_per_atom": 0.49, "dimensions_of_bonding": 3, "is_polar": false, "nearest_neighbours_Å": {"W–Ru": 2.67, "Sc–Ru": 2.69}, "neighbours": {"Sc1": "8 Ru (4 at 2.69 and 4 at 2.87 Å), 5 Sc (4 at 3.15 and 1 at 3.17 Å) and 1 W at 3.27 Å", "Sc2": "8 Ru (4 at 2.74 and 4 at 2.78 Å) and 6 Sc (4 at 3.15, 1 at 3.17 and 1 at 3.20 Å)", "W": "8 Ru at 2.67 Å, 4 W at 3.15 Å and 2 Sc at 3.27 Å", "Ru1": "8 Sc at 2.74 Å and 4 Ru at 3.15 Å", "Ru2": "4 W at 2.67 Å, 4 Sc at 2.87 Å and 5 Ru (1 at 2.93 and 4 at 3.15 Å)", "Ru3": "8 Sc (4 at 2.69 and 4 at 2.78 Å) and 4 Ru at 3.15 Å"}, "lowest_mixture_of_other_formulas": [{"formula": "Sc5WRu6", "space_group": "Cmmm", "share_of_atoms": 0.6, "formation_energy_eV_per_atom": -0.563, "structure_is_from": "Alexandria"}, {"formula": "Sc3WRu4", "space_group": "R-3m", "share_of_atoms": 0.4, "formation_energy_eV_per_atom": -0.544, "structure_is_by_analogy": true}], "energy_above_that_mixture_meV_per_atom": 70}, "notes_on_the_results": {"notes": ["No lower state came from starting with parallel spins."]}, "run_times": {"relaxation_and_ground_state": ["The learned potential PET-MAD, first guess at the structure, which DFT may not use (10 atoms): 14 s on 4 vCPUs (AMD EPYC).", "r²SCAN single point, 5 runs (10 atoms): from 10 s (256 k-points, light settings) to 21 s (256 k-points, spin-polarised, light settings) on 4 vCPUs (AMD EPYC), summing to 82 s.", "r²SCAN relaxation, 2 runs (10 atoms): 13 s (512 k-points, 5 steps) and 16 s (288 k-points, 7 steps) on 16 vCPUs (AMD EPYC).", "r²SCAN single point with band energies (10 atoms, 324 k-points, bands at 162 k-points): 9 s on 16 vCPUs (AMD EPYC).", "r²SCAN single point with density of states (10 atoms, 162 k-points, 1,296-point k-mesh for the density of states): 19 s on 4 vCPUs (AMD EPYC).", "r²SCAN+SOC single point with density of states (10 atoms, 162 k-points, 1,296-point k-mesh for the density of states): 31 s on 16 vCPUs (AMD EPYC).", "Together these used 26 vCPU-minutes."]}}